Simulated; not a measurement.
{"formula": "Ca2MnGa3", "space_group": "P6_3/mmc", "property": "altermagnetism and spin splitting", "method": {"name": "r²SCAN", "program": "dft", "known_error": "Its classing of a given order agreed with a second analysis for all 137 antiferromagnets in our tests, so it is as sure as the calculated order and structure."}, "notes": ["These values belong to the calculated collinear order, which may well not be the real one, and another order would have others.", "The remaining notes are on the crystal's structure and ground state.", "r²SCAN can give a metal moments that are too large, or that the real one lacks, and can choose the wrong order."], "caution": "The crystal's structure or ground state is in some doubt; see the notes after the results.", "values": {"is_altermagnet": false, "largest_spin_moment_within_a_sphere_μB": 3.78, "best_other_order_less_best_altermagnet_meV_per_magnetic_atom": -39}, "structure": {"cell": {"a": 5.681, "c": 8.645}, "sites": [["Ca", "4f", "1/3", "2/3", 0.0584], ["Mn", "2a", 0, 0, 0], ["Ga", "6h", 0.8349, 0.6698, 0.25]], "relaxed_in": "r²SCAN", "starting_structure": "a calculated one from the Alexandria database"}, "ground_state": {"method": "r²SCAN", "program": "dft", "energy_above_hull_meV_per_atom": 18, "magnetic_order": "antiferromagnetic"}, "notes_on_the_results": {"notes": ["In the calculated order, spins are parallel out to 4.32 Å, and opposed in 2/3 of the Mn–Mn pairs at 5.68 Å and in 2/3 at 7.14 Å. The real crystal's pattern can be another.", "It isn't an altermagnet, since a translation takes one spin's atoms to the other's, which makes the two spins' bands the same at every k-point. Of the orders that were searched, the best altermagnet lies 39 meV per Mn higher. That compares the best order of each sort on the structure and k-points of the search's rougher runs, and so leaves out what each gains by relaxing.", "The remaining notes are on the crystal's structure and ground state.", "A non-collinear magnetic order, of which none was calculated, is likely to be lower.", "In its magnetic order, a distortion strains the crystal by up to 0.3% and shifts atoms by up to 0.03 Å, which is averaged out in the structure that is given."]}}